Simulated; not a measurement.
{"formula": "CuIn2PSe2", "space_group": "I-4m2", "property": "effective masses", "method": {"name": "r²SCAN+rVV10 without spin–orbit coupling or phonons, as the bare bands' conductivity masses, averaged over each edge's carriers at 300 K", "program": "The DFT code and BoltzTraP2 26.3.1"}, "notes": ["A carrier's mass is the harmonic mean over directions.", "The distance to the next band is the least at one k-point, among the states within 0.1 eV of the edge.", "A density-of-states mass gives the effective density of states at 300 K, and can lie under the conductivity mass where a band isn't parabolic.", "Spin–orbit coupling on its heavy atoms can change the masses markedly.", "Spin–orbit coupling splits a degenerate valence top, and can make the holes' density-of-states mass lighter.", "The remaining notes are on the crystal's structure and ground state.", "r²SCAN+rVV10 puts Cu's and Ag's filled d levels too high, so such a compound's gap is typically 0.6 to 1.1 eV too narrow, and can close."], "caution": "Some of these results are doubtful; see the notes after them.", "values": {"electron_mass_mₑ": 0.044, "electron_masses_by_direction_mₑ": {"in the ab plane": 0.044, "along c": 0.043}, "electron_density_of_states_mass_mₑ": 0.034, "effective_density_of_conduction_states_at_300_K_per_cm3": 1.6e+17, "conduction_bottom_at": "Γ", "distance_to_the_next_conduction_band_eV": 1.61, "hole_mass_mₑ": 0.85, "hole_masses_by_direction_mₑ": {"in the ab plane": 0.79, "along c": 1.0}, "hole_density_of_states_mass_mₑ": 1.8, "effective_density_of_valence_states_at_300_K_per_cm3": 5.9e+19, "valence_top_at": "Γ", "distance_to_the_next_valence_band_eV": 0.0}, "structure": {"cell": {"a": 4.13, "c": 17.339}, "sites": [["Cu", "2a", 0, 0, 0], ["In", "4e", 0, 0, 0.3353], ["P", "2c", 0, 0.5, 0.25], ["Se", "4f", 0, 0.5, 0.5722]], "relaxed_in": "r²SCAN+rVV10", "starting_structure": "a calculated one, made by putting other elements into a structure from the Materials Project or the Crystallography Open Database and relaxing it with the learned potential PET-OMat"}, "ground_state": {"method": "r²SCAN+rVV10", "program": "dft", "energy_above_hull_meV_per_atom": 12, "magnetic_order": "none"}, "notes_on_the_results": {"notes": ["Two bands meet at the valence top.", "The gap of these bands, 0.11 eV, is well under HSE06's with spin–orbit coupling, 0.76, so a light band's mass is probably too light."], "on_the_method": {"known_error": "These bands' gap is far from HSE06's, which our tests don't cover, and a light band's mass can then be off by a factor of two or more."}}, "run_times": {"this_property": ["r²SCAN+rVV10 single point with band energies, 3 runs (6 atoms, 144 k-points): from 19 s (bands at 48 k-points) to 34 s (bands at 126 k-points) on 4 vCPUs, summing to 85 s.", "r²SCAN+rVV10 single point with band energies, 3 runs (6 atoms, 144 k-points): from 10 s (bands at 320 k-points) to 23 s (bands at 250 k-points) on 16 vCPUs, summing to 49 s.", "BoltzTraP2, band interpolation and Boltzmann transport (6 atoms, 4 bands, 555 irreducible k-points): 18 s on 4 vCPUs (AMD EPYC).", "Together these used 20 vCPU-minutes."]}}